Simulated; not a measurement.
{"step": "Hf(NH2)CpCl3* + H* → Hf(NH2)CpCl2* + HCl*", "abbreviations": {"Cp": "cyclopentadienyl, C5H5"}, "face": "HfN(100)", "about": "Part of a network of reactions for the thermal atomic layer deposition of HfN on itself. The slab was cut from the crystal at rev-vdW-DF2's lattice (a = 4.529 Å), and is 6.9 Å thick, with its lowest 50% of atoms held and Hf and N outermost. In rev-vdW-DF2 it had the lowest surface energy of 6 endings with the film's own formula, of 6 low-index faces that aren't polar, each in its smallest cell. In rev-vdW-DF2's tests of this slab with Cl, CO and an adatom, a finer k-mesh than the energies' moved an energy of adsorption by up to 0.02 eV (1.1%), a wider cell (where the site was the same) by 0.01 eV (0.6%), and more held layers by 0.07 eV (3.0%), where the percentages are of those energies' mean size. Its low work function can bring the program's warning of density in the vacuum, but 7.5 Å more vacuum moved the energies of NH₃, NH₂ and Br by at most 0.001 eV (0.1% of their binding). Vibrations are taken on a rigid slab, so by the reduced mass the stretch of a bond to one of its N, other than H's, can be a quarter or more too low.", "method": "Plane-wave PAW DFT in our DFT code. rev-vdW-DF2 made the structures and vibrations, from starts that learned potentials proposed, and r²SCAN+rVV10, optB88-vdW and RPBE are single points on those structures. optB88-vdW is close kin to rev-vdW-DF2, so their agreement shows little, and RPBE has no dispersion, so it binds large fragments too weakly. A star marks what is adsorbed. Each fragment is alone in its cell on a clean face, where a film that grows is crowded and rough. Energies are electronic, with no zero-point energy unless they say so. The slab is Hf60N60, with its lowest 60 atoms held, in a cell of 1.54 nm² by 27.5 Å, with a dipole correction. Its k-mesh is 2×2 shifted for structures and 3×3 shifted for energies, which are extrapolated from a Gaussian smearing of 0.2 eV. Each energy had a search for lower electronic states. rev-vdW-DF2's also tested for a magnet, and the other methods have spin only where it found one. Wavenumbers are with the slab held still, so by the reduced mass the stretch of a bond to one of its atoms is too low, by up to about half where that atom is much the lighter. Reactants and products are each at their lowest found, and apart, from runs that aren't among those timed here. Atoms count as bonded within 1.22 times the sum of their covalent radii plus 0.1 Å, and hollows of different stacking aren't told apart.", "search": "The learned potential PET-MAD began 36 scans and 80 guesses with the bonds half made, and refined the lowest, which it also tried at 24 other places. Another learned potential climbed from 32 copies of the lowest tops. DFT tried 2 of the lowest paths, and a lower one may exist. Moves between sites and conformers are taken to be faster than the step. One calculator jumped between all these structures, which is the likely cause of any warning on its trajectory's energy.", "known_errors": ["Against 15 barriers of small molecules on Ru, Rh, Ir and NiAl, derived from measurements (three are those of functionals that match molecular beams, one of them RPBE), the mean absolute error was 0.41 eV (46% of the mean size) in rev-vdW-DF2, 0.50 (55%) in r²SCAN+rVV10, 0.35 (39%) in optB88-vdW and 0.16 (18%) in RPBE. On average rev-vdW-DF2 put the 7 from the gas 0.56 eV (77%) too low, the 5 splittings on the surface 0.29 eV (31%) too low and the 3 recombinations 0.28 eV (22%) too high. In rev-vdW-DF2, 29 differences between them of over 0.2 eV (0.87 on average) were 58% off, and 86% had the right sign. So rev-vdW-DF2 missed our pass mark (0.2 eV and 25%, with differences under 50% off and 85% right in sign). RPBE met it. Trends between faces are barely tested. No measured case had a halogen, a precursor or a large ligand, or was on Mo or a silicide.", "In all 26 whole reactions that were checked against tabulated enthalpies (of metal halides, carbonyls and RuO₄), all four methods put the way from the gaseous precursor to the film too far uphill, by a mean 1.6 to 1.9 eV a molecule (47% to 57% of the mean size). Their spread doesn't show this error, and how it's shared among the steps is unknown.", "A random 162 steps were searched again on PET-MAD alone, about three times as hard and from another seed. In rev-vdW-DF2 its top was over 0.1 eV lower (about 14% of a typical barrier) in 24, and that much higher in 11. Only 10 of the lower ones were converged saddles that lead to the products, and those were at most 0.5 eV lower.", "As a test of the program alone, VASP made r²SCAN+rVV10 single points on the same structures for 1099 steps of smaller fragments without spin. Its barriers differed from our DFT code's by a mean 0.004 eV (0.6% of their mean size), and by at most 0.03."], "outcome": "The top is a saddle that was converged on DFT's forces, with a negative curvature along its mode. DFT relaxations from its two sides gave the structures before and after it. Those could stop at 0.05 eV/Å, so either may be a shelf and no true minimum.", "top_above_the_reactants_eV": {"rev-vdW-DF2": 3.46, "r²SCAN+rVV10": 3.69, "optB88-vdW": 3.6, "RPBE": 3.8, "range": "0.34 eV, 9% of their mean size (0.23 eV without RPBE)"}, "rates": {"about": "By transition-state theory, at kT/h over the highest in free energy of the top and the two sides, with no tunnelling, diffusion or count of equivalent paths. Where two fragments meet, a constant is per site, and is to be multiplied by both coverages. The adsorbate's atoms vibrate harmonically on a rigid slab, with imaginary modes and those under 50 cm⁻¹ raised to that, which understates the entropy of what is loosely bound.", "°C": [200, 300, 400], "forward": {"rev-vdW-DF2_zero_point_change_to_the_top_eV": -0.12, "rev-vdW-DF2_prefactor_over_the_top_at_300_°C_per_s": "5.6e+12", "log10_rate_constant_per_s": {"rev-vdW-DF2": [-23.0, -16.7, -12.2], "r²SCAN+rVV10": [-25.4, -18.7, -13.9], "optB88-vdW": [-24.4, -17.9, -13.2], "RPBE": [-26.5, -19.6, -14.8], "range": [3.5, 2.9, 2.6], "range_without_RPBE": [2.4, 2.0, 1.7]}}}, "in_rev-vdW-DF2": {"apart": {"Hf(NH2)CpCl3*": "Hf to 1 Hf; Cl to 1 Hf (×3); N to 1 Hf", "H*": "H to 1 Hf", "Hf(NH2)CpCl2*": "Hf to 4 Hf and 1 N; C to 1 Hf; Cl to 1 Hf (×2); N to 1 Hf"}, "along_the_path": {"before": {"eV_against_the_top_on_the_structures_mesh": -2.72, "parting_Hf1–Cl13_Å": 2.47, "forming_Cl13–H18_Å": 5.38, "bonded": "Hf to 4 Hf and 1 N; C to 1 Hf; H to 1 Hf (×2); Cl to 1 Hf (×2); N to 1 Hf"}, "top": {"eV_against_the_top_on_the_structures_mesh": 0.0, "parting_Hf1–Cl13_Å": 2.58, "forming_Cl13–H18_Å": 1.83, "bonded": "Hf to 4 Hf and 1 N; C to 1 Hf; H to 1 Hf; Cl to 1 Hf (×2); N to 1 Hf"}, "after": {"eV_against_the_top_on_the_structures_mesh": -1.48, "parting_Hf1–Cl13_Å": 4.58, "forming_Cl13–H18_Å": 1.3, "bonded": "Hf to 4 Hf and 1 N; C to 1 Hf; Cl to 1 Hf (×2); N to 1 Hf"}}, "at_the_top": {"bonds_to_the_slab_Å": {"Hf1–N(s)": [2.39], "Hf1–Hf(s)": [3.37, 3.44, 3.58, 3.65], "C2–Hf(s)": [2.61], "H3–Hf(s)": [2.2], "Cl12–Hf(s)": [2.59], "Cl14–Hf(s)": [2.49], "N15–Hf(s)": [2.24]}, "own_bonds_Å": {"Hf1–C2": 2.54, "Hf1–C4": 2.56, "C2–C4": 1.43, "Hf1–C6": 2.58, "C4–C6": 1.41, "Hf1–C8": 2.62, "C6–C8": 1.43, "Hf1–C10": 2.6, "C2–C10": 1.43, "C8–C10": 1.4, "Hf1–Cl12": 2.66, "Hf1–Cl13": 2.58, "Hf1–Cl14": 2.67, "Hf1–N15": 2.19}, "bader_charge_e": -1.05, "bader_charges_e": {"Hf1": 2.14, "C2": -0.36, "C4": -0.13, "C6": -0.12, "C8": -0.1, "C10": -0.14, "Cl12": -0.72, "Cl13": -0.52, "Cl14": -0.69, "N15": -1.31}, "work_function_eV": {"clean": 2.87, "with_it": 3.61}, "d_band_centre_of_the_bonded_atoms_when_clean_eV": 1.44, "moment_of_the_cell_μB": 0.74, "largest_move_of_a_slab_atom_Å": 0.25, "wavenumbers_cm-1": "542i 45 57 61 78 81 87 131 141 147 169 172 186 213 223 228 242 249 265 295 311 418 433 465 517 588 591 696 786 801 807 827 829 870 902 964 981 1023 1052 1069 1134 1231 1350 1372 1419 1445 1477 2891 3110 3114 3149 3159 3167 3410", "structure_Å": "Hf1 0.00 0.00 2.63; C2 -2.12 1.40 2.49; H3 -2.75 1.90 1.74; C4 -1.24 2.12 3.36; H5 -0.78 3.07 3.13; C6 -1.08 1.37 4.54; H7 -0.45 1.63 5.38; C8 -1.90 0.20 4.43; H9 -1.96 -0.59 5.18; C10 -2.53 0.22 3.19; H11 -3.22 -0.53 2.79; Cl12 1.73 2.02 2.57; Cl13 0.72 -1.04 4.89; Cl14 2.36 -1.24 2.43; N15 -0.76 -2.03 2.27; H16 -1.63 -2.24 2.76; H17 -0.08 -2.71 2.67; H18 0.51 -2.81 4.48; Hf(s) -1.74 1.20 -0.08; Hf(s) -0.95 -1.93 0.04; Hf(s) 2.19 -1.15 -0.05; Hf(s) 1.40 1.99 0.00; N(s) 0.22 0.04 0.25"}}, "notes": ["HCl* has no energy, as it relaxed to Cl* + H*.", "Whatever has over nine atoms other than H is in a wider cell than the rest. Each energy is taken against its own cell's clean slab."], "run_times": ["a search for a fragment's poses with the learned potential PET-MAD (137 atoms): 967 s on 16 vCPUs (AMD EPYC).", "a search for a step's saddles with the learned potential PET-MAD (138 atoms): 3,097 s on 16 vCPUs (Intel Xeon).", "rev-vdW-DF2 search for a saddle and its ends in our DFT code, with the learned potential PET-MAD choosing the steps, 2 runs (138 atoms): 14,681 to 15,097 s each on 16 vCPUs (Intel Xeon).", "rev-vdW-DF2 relaxation of a slab in our DFT code (120 atoms): 125 s on 16 vCPUs (AMD EPYC).", "a run of our DFT code that needed more memory (120 atoms): 345 s on 16 vCPUs (AMD EPYC).", "rev-vdW-DF2 single point on a slab in our DFT code, with a search for lower electronic states, 2 runs (120 to 138 atoms): 1,102 to 1,457 s each on 32 vCPUs (Intel Xeon).", "r²SCAN+rVV10 single point on a slab in our DFT code, with a search for lower electronic states (120 atoms): 994 s on 16 vCPUs (Intel Xeon).", "optB88-vdW single point on a slab in our DFT code, with a search for lower electronic states (120 atoms): 323 s on 16 vCPUs (Intel Xeon).", "RPBE single point on a slab in our DFT code, with a search for lower electronic states (120 atoms): 226 s on 16 vCPUs (Intel Xeon).", "rev-vdW-DF2 single point on a slab in our DFT code, with a search for lower electronic states (120 atoms): 122 s on 16 vCPUs (AMD EPYC).", "searches for saddles and their ends with a learned potential, and not DFT (138 atoms): 28 s on one shared H100.", "rev-vdW-DF2 relaxation of a held top in our DFT code, with the learned potential PET-MAD choosing the steps (138 atoms): 559 s on 16 vCPUs (AMD EPYC).", "r²SCAN+rVV10 single point on a slab in our DFT code, with a search for lower electronic states (138 atoms): 862 s on 32 vCPUs (AMD EPYC).", "optB88-vdW single point on a slab in our DFT code, with a search for lower electronic states (138 atoms): 568 s on 32 vCPUs (AMD EPYC).", "RPBE single point on a slab in our DFT code, with a search for lower electronic states (138 atoms): 378 s on 32 vCPUs (AMD EPYC).", "rev-vdW-DF2 force constants of an adsorbate by finite differences in our DFT code, 3 runs (138 atoms): 4,545 to 8,548 s each on 16 vCPUs (Intel Xeon)."]}